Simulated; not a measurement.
{"material": "amorphous As₁₇Sb₁₃Se₇₀", "nominal_atomic_percent": {"As": 17.0, "Sb": 13.0, "Se": 70.0}, "how_its_cells_were_made": "A learned potential (a NEP) cooled 6 melts of about 100 atoms (starting temperature 1200 K) at 0.7 K/ps, under 0.3 GPa, and another, PET-MAD, annealed them. VASP, in r²SCAN+rVV10 without spin, then relaxed each glass's atoms and volume at 0 K. The melts were cooled under a load, which was chosen to bring six trial glasses near their measured densities. So fast a quench leaves more disorder than a real glass has, and the composition may really crystallise or unmix.", "cell": "Number 4 of 6. One cell's values scatter about the glass's.", "atoms_in_the_cell": {"As": 17, "Sb": 13, "Se": 70}, "structure": {"method": "A learned potential's quench, last relaxed in r²SCAN+rVV10 by our DFT code.", "cubic_cell_side_angstrom": 14.309, "positions_angstrom": {"As": [[7.46, 5.32, 7.95], [8.26, 6.81, 1.66], [9.85, 4.36, 0.29], [0.59, 9.87, 2.53], [2.41, 13.93, 9.39], [0.76, 1.08, 6.6], [8.51, 4.13, 4.73], [7.87, 9.19, 9.79], [12.52, 6.0, 8.29], [9.41, 9.85, 0.6], [13.6, 13.43, 9.29], [12.76, 13.89, 1.46], [5.53, 6.12, 3.79], [4.47, 9.73, 3.27], [10.73, 3.9, 10.82], [6.9, 12.82, 0.3], [4.18, 4.62, 13.53]], "Sb": [[0.84, 6.06, 0.56], [11.79, 11.94, 4.03], [3.31, 5.24, 9.76], [4.09, 9.32, 9.93], [8.04, 11.27, 5.04], [12.71, 11.71, 12.05], [10.98, 1.1, 7.18], [4.56, 11.22, 6.52], [1.83, 0.82, 0.66], [6.77, 2.1, 14.22], [12.57, 2.11, 3.97], [10.64, 11.0, 7.87], [10.68, 1.09, 13.38]], "Se": [[2.17, 5.88, 5.16], [6.17, 10.85, 9.23], [14.27, 7.61, 3.07], [0.32, 7.22, 8.17], [4.82, 12.93, 13.32], [5.84, 2.14, 3.94], [1.4, 7.0, 10.25], [2.32, 13.54, 7.02], [12.7, 3.0, 6.4], [10.7, 9.98, 11.95], [4.78, 13.82, 9.7], [0.36, 0.47, 4.3], [12.65, 13.33, 7.09], [2.67, 10.92, 11.48], [10.63, 4.47, 3.55], [7.57, 1.65, 8.94], [8.89, 12.78, 7.08], [5.87, 7.28, 1.68], [8.01, 4.1, 13.06], [5.82, 4.04, 2.51], [13.07, 6.97, 13.53], [2.64, 9.8, 7.9], [7.82, 0.05, 12.85], [8.92, 8.82, 2.76], [1.69, 14.16, 12.54], [11.76, 7.36, 10.06], [0.85, 10.57, 4.85], [8.93, 7.73, 13.81], [11.01, 12.98, 14.27], [2.94, 8.0, 2.87], [14.27, 9.06, 13.66], [13.1, 1.58, 0.15], [7.1, 3.79, 9.82], [13.92, 11.11, 9.7], [0.52, 1.6, 11.5], [11.88, 7.79, 2.91], [7.28, 10.57, 13.98], [8.99, 8.91, 7.71], [5.72, 0.74, 7.9], [11.56, 6.27, 4.72], [2.07, 8.07, 13.38], [4.76, 2.5, 12.53], [14.2, 4.23, 2.4], [9.4, 12.19, 2.97], [1.99, 4.29, 3.46], [6.04, 12.73, 4.49], [5.41, 4.69, 6.78], [5.49, 9.02, 5.37], [11.58, 13.62, 10.7], [7.82, 6.43, 4.71], [2.72, 2.55, 6.6], [3.72, 10.8, 13.57], [9.39, 4.2, 6.97], [1.91, 2.0, 9.58], [10.39, 0.73, 4.72], [4.51, 6.6, 7.86], [1.53, 4.52, 7.09], [4.1, 14.23, 1.63], [11.45, 9.9, 5.6], [11.76, 4.21, 13.0], [12.83, 3.94, 9.64], [9.81, 6.09, 10.3], [1.8, 4.17, 13.3], [12.53, 10.52, 1.94], [3.71, 1.18, 3.69], [9.02, 11.12, 10.75], [2.95, 11.57, 4.32], [9.67, 2.16, 1.3], [0.61, 12.86, 1.24], [4.62, 6.27, 11.81]]}}, "density": {"method": "The volume that VASP's r²SCAN+rVV10 gave after the learned potential's quench.", "known_error": "It was about 4% under the measured density in 32 chalcogenide glasses and films.", "g_per_cm3": 4.75}, "thermal_conductivity": {"method": "Calculated by the harmonic theory of Allen and Feldman, in r²SCAN+rVV10 without spin, by our plane-wave PAW DFT code. That relaxed the cell's atoms again at its volume, to 0.003 eV/Å, and found its force constants by perturbation theory, at 300 eV and Γ. They were interpolated to 4×4×4 wavevectors. The long-ranged forces of the Born charges are left out in this cell, where the filled and empty levels at that k-point, which may be a defect's, lie within 0.5 eV, and the levels there are smeared by 0.05 eV. A mode's diffusivity sums its couplings to the others by the heat flux, and we gave that sum's delta function a Gaussian's standard deviation of 0.36 meV, which is four spacings of the lower half of the modes. The modes have Bose–Einstein statistics, and the structure is frozen at every temperature. Anharmonicity, the long free paths of sound waves, any electrons' heat and a film's interfaces are left out.", "known_error": "It usually reads low, and it failed its check on changes. For about 35 chalcogenide glasses and films at room temperature, it gave a median of about 0.75 of the measured value, and 0.6 to 1.15 for eight in ten. Most bulk selenides read about 0.7, as did Ge₂Sb₂Te₅, the best-measured film, while one laboratory's films and two Te-rich glasses mostly read high. It followed the changes among bulk Ge–Ga–Se glasses, but among like tellurides it did worse than assuming none. Other temperatures are unchecked, and many such glasses soften or crystallise below 600 K.", "at_300_k_w_per_m_k": 0.153, "along_x_y_and_z_at_300_k_w_per_m_k": [0.168, 0.145, 0.146], "by_temperature_w_per_m_k": {"100 K": 0.141, "150 K": 0.148, "200 K": 0.151, "250 K": 0.152, "300 K": 0.153, "400 K": 0.154, "500 K": 0.154, "600 K": 0.155}}, "run_times": ["r²SCAN+rVV10 relaxation, perturbation theory and Allen–Feldman sums in our DFT code (100 atoms): 1,100 s on 16 vCPUs (AMD EPYC)."]}